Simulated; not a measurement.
{"formula": "K4SrBr6", "space_group": "R-3c", "property": "relaxed structure and formation energy", "method": {"name": "r²SCAN+rVV10", "program": "dft"}, "notes": ["A learned potential took the relaxation's first steps, and DFT finished it. No distortion of lower symmetry was looked for, except any that an order of spins or orbitals brings, so the crystal may be unstable against one.", "The hull is built from a list of measured and predicted phases of these elements, in the same method. Most of those were relaxed by a learned potential and then loosely by DFT, which in a few left the potential's cell as it was.", "A label such as K1 counts that element's sites, in the structure's order.", "The formation energy is relative to bcc K, fcc Sr (ferromagnetic in r²SCAN+rVV10, unlike the real metal; the moments lower that metal by about 8 meV per Sr atom) and solid Br₂.", "Our list of phases has no other structure of this formula, so none was compared.", "The gap of a halide in r²SCAN+rVV10 is typically 25 to 35% too narrow, by our tests."], "structure": {"cell": {"a": 12.945, "c": 15.802}, "sites": [["K", "6a", 0, 0, 0.25], ["K", "18e", 0.3793, 0, 0.25], ["Sr", "6b", 0, 0, 0], ["Br", "36f", 0.0326, 0.2009, 0.3896]], "relaxed_in": "r²SCAN+rVV10", "before_relaxation": {"source": "a calculated one from the Alexandria database", "space_group": "R-3c", "cell": {"a": 13.306, "c": 16.186}, "sites": [["K", "6a", 0, 0, 0.25], ["K", "18e", 0.3726, 0, 0.25], ["Sr", "6b", 0, 0, 0], ["Br", "36f", 0.0329, 0.1984, 0.3911]]}}, "values": {"formation_energy_eV_per_atom": -2.072, "energy_above_hull_meV_per_atom": 37, "cohesive_energy_eV_per_atom": 3.39, "band_gap_eV": 4.86, "gap_is_direct": false, "least_direct_gap_eV": 4.91, "density_g_per_cm3": 3.14, "volume_Å3_per_atom": 34.75, "magnetic_order": "none", "dimensions_of_bonding": 3, "is_polar": false, "nearest_neighbours_Å": {"Sr–Br": 2.98, "K–Br": 3.27}, "neighbours": {"K1": "6 Br at 3.27 Å [distorted KBr₆ trigonal prism]", "K2": "8 Br at 3.37 to 3.61 Å", "Sr": "6 Br at 2.98 Å [SrBr₆ octahedron]", "Br": "1 Sr at 2.98 Å and 5 K at 3.27 to 3.61 Å"}, "shortest_distances_of_other_pairs_Å": {"K–Sr": 3.95}, "lowest_mixture_of_other_formulas": [{"formula": "KBr", "space_group": "Fm-3m", "share_of_atoms": 0.636, "formation_energy_eV_per_atom": -1.979, "structure_is_from": "the Materials Project"}, {"formula": "KSr2Br5", "space_group": "P2_1/c", "share_of_atoms": 0.364, "formation_energy_eV_per_atom": -2.334, "structure_is_from": "the Materials Project"}], "energy_above_that_mixture_meV_per_atom": 37}, "notes_on_the_results": {"notes": ["No moments survive from a start with parallel spins.", "The band gap is indirect, from a point near k = (0.04, 0.47, 0.38) to Γ. The least direct gap lies at Γ. Here k is in the reciprocal axes of the conventional cell."], "on_the_method": {"known_error": "On compounds with a large volume per atom in our tests, it missed measured formation enthalpies by 0.06 eV per atom and volumes by 1.7% on average. Its competing phases and elements may have used any of our builds. Put on one zero, their energies agreed within 0.13 meV per atom in nine of ten, but about one magnetic run in fifty ended in another state."}}, "run_times": {"relaxation_and_ground_state": ["The learned potential PET-MAD, first guess at the structure, which DFT may not use (22 atoms): 13 s on 4 vCPUs (Intel Xeon).", "r²SCAN+rVV10 single point, 2 runs (22 atoms): 12 s (3×3×3 k-mesh, spin-polarised) and 12 s (54 k-points) on 16 vCPUs (Intel Xeon).", "r²SCAN+rVV10 relaxation (22 atoms, 3×3×3 k-mesh, 6 steps): 14 s on 16 vCPUs (Intel Xeon).", "r²SCAN+rVV10 single point with band energies, 3 runs (22 atoms, 3×3×3 k-mesh): from 12 s (bands at 19 k-points) to 21 s (bands at 28 k-points) on 16 vCPUs, summing to 53 s.", "Together these used 25 vCPU-minutes."]}}